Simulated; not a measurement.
{"formula": "CdBiSb", "space_group": "P3m1", "property": "relaxed structure and formation energy", "method": {"name": "r²SCAN+rVV10", "program": "dft"}, "notes": ["A learned potential took the relaxation's first steps, and DFT finished it. No distortion of lower symmetry was looked for, except any that an order of spins or orbitals brings, so the crystal may be unstable against one.", "The values with spin–orbit coupling rest on a further run, with no atom moved. All the others leave it out.", "The hull is built from a list of measured and predicted phases of these elements, in the same method. Most of those were relaxed by a learned potential and then loosely by DFT, which in a few left the potential's cell as it was.", "Without spin–orbit coupling, which lowers free atoms of Tl, Pb, Bi and Po, the cohesive energy is too high.", "The states at the Fermi level are averaged over about 0.1 eV.", "Our list of phases has no other structure of this formula, so none was compared."], "structure": {"cell": {"a": 4.304, "c": 5.445}, "sites": [["Cd", "1a", 0, 0, 0], ["Bi", "1b", "1/3", "2/3", 0.3543], ["Sb", "1c", "2/3", "1/3", 0.6916]], "relaxed_in": "r²SCAN+rVV10", "before_relaxation": {"source": "a calculated one from the Alexandria database", "space_group": "P3m1", "cell": {"a": 4.375, "c": 5.538}, "sites": [["Cd", "1a", 0, 0, 0], ["Bi", "1b", "1/3", "2/3", 0.3586], ["Sb", "1c", "2/3", "1/3", 0.6872]]}}, "values": {"formation_energy_eV_per_atom": 0.069, "energy_above_hull_meV_per_atom": 123, "cohesive_energy_eV_per_atom": 2.16, "band_gap_eV": 0.0, "states_at_fermi_level_per_eV_per_atom": 0.41, "unenhanced_sommerfeld_coefficient_mJ_per_K2_per_mol_of_atoms": 0.96, "density_g_per_cm3": 8.42, "volume_Å3_per_atom": 29.12, "magnetic_order": "none", "formation_energy_with_spin_orbit_eV_per_atom": 0.076, "band_gap_with_spin_orbit_eV": 0.0, "states_at_fermi_level_with_spin_orbit_per_eV_per_atom": 0.42, "dimensions_of_bonding": 3, "is_polar": true, "nearest_neighbours_Å": {"Cd–Sb": 3.0, "Bi–Sb": 3.09}, "neighbours": {"Cd": "3 Sb at 3.00 Å and 3 Bi at 3.15 Å", "Bi": "3 Sb at 3.09 Å and 3 Cd at 3.15 Å", "Sb": "3 Cd at 3.00 Å and 3 Bi at 3.09 Å"}, "lowest_mixture_of_other_formulas": [{"formula": "CdSb", "space_group": "Pbca", "share_of_atoms": 0.667, "formation_energy_eV_per_atom": -0.082, "structure_is_from": "the Materials Project"}, {"formula": "Bi", "share_of_atoms": 0.333}], "energy_above_that_mixture_meV_per_atom": 123}, "notes_on_the_results": {"notes": ["The formation energy is relative to hcp Cd, rhombohedral Bi and rhombohedral Sb.", "No lower state came from starting with parallel spins."], "on_the_method": {"known_error": "On compounds with a large volume per atom in our tests, it missed measured formation enthalpies by 0.06 eV per atom and volumes by 1.7% on average. Its competing phases and elements may have used any of our builds. Put on one zero, their energies agreed within 0.13 meV per atom in nine of ten, but about one magnetic run in fifty ended in another state."}}, "run_times": {"relaxation_and_ground_state": ["The learned potential PET-MAD, first guess at the structure, which DFT may not use (3 atoms): 11 s on 4 vCPUs (AMD EPYC).", "r²SCAN+rVV10 single point, 4 runs (3 atoms): from 7 s (135 k-points, spin-polarised) to 11 s (448 k-points, spin-polarised, light settings) on 4 vCPUs (AMD EPYC), summing to 34 s.", "r²SCAN+rVV10 relaxation (3 atoms, 525 k-points, 5 steps): 14 s on 4 vCPUs (AMD EPYC).", "r²SCAN+rVV10 relaxation (3 atoms, 2,916 k-points, 5 steps): 17 s on 16 vCPUs (AMD EPYC).", "r²SCAN+rVV10 single point with band energies (3 atoms, 486 k-points, bands at 250 k-points): 14 s on 4 vCPUs (AMD EPYC).", "r²SCAN+rVV10 single point with density of states (3 atoms, 2,112 k-points): 26 s on 4 vCPUs (AMD EPYC).", "r²SCAN+rVV10+SOC single point with density of states (3 atoms, 2,112 k-points): 34 s on 16 vCPUs (AMD EPYC).", "Together these used 20 vCPU-minutes."]}}